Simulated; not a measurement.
{"formula": "LaRuIn", "space_group": "C2/m", "property": "optical response and colour of a metal", "method": {"name": "r²SCAN", "program": "dft", "known_error": "In our tests on 21 metals, its reflectance near 633 nm missed the measured one by 4 percentage points in the median, but by 19 to 28 in copper, TiN and AuAl₂, and in an earlier test by 38 in VN."}, "notes": ["The spectrum is that of independent particles, without local fields or spin–orbit coupling. The free electrons' damping isn't calculated, but taken as 0.1 eV. The transitions between bands are smeared by 0.1 eV, and their lifetimes, which would smooth peaks and dips, are left out.", "A reflectance is a flat surface's at normal incidence, and the colour is that of its mirror reflection in daylight. They and ε are means over polarisations. The film is free-standing and has that mean ε, and the sunlight is AM1.5G. The sphere is far smaller than the wavelength, and a value for a range is a mean over photon energy.", "r²SCAN misplaces the f levels of La, so the transitions from or to them are unreliable.", "The lowest plasmon is taken as the first energy at which ε₁ rises through zero with an ε₂ under 2, or under 5 if that zero is sharp. The strongest peak of energy loss can lie far higher. Over 8 eV ε₁ often grazes zero, so the plasmon can be many eV wide, and another zero could have counted. Its energy hasn't been tested against measurement."], "values": {"unscreened_plasma_energy_of_free_electrons_eV": 2.99, "least_unscreened_plasma_energy_over_polarisations_eV": 2.77, "polarisation_of_plasmon_and_onset": "in the direction in which the crystal conducts best", "lowest_plasmon_eV": 12.54, "interband_onset_eV": null, "reflectance_percent": {"450 nm": 54, "550 nm": 54, "633 nm": 58, "650 nm": 58}, "permittivity_at_633_nm": {"ε1": -1.9, "ε2": 23}, "interband_ε2": {"0.5 eV": 48, "0.75 eV": 48, "1 eV": 41, "1.25 eV": 39, "1.5 eV": 33, "2 eV": 22, "3 eV": 16, "5 eV": 7.7}, "plasmonic_quality_−ε1/ε2_at_633_nm": 0.08, "colour_CIELAB": {"L*": 79, "a*": 1, "b*": 1, "C*": 1}, "sunlight_absorbed_by_an_opaque_piece_percent": 41, "daylight_through_a_10_nm_film_percent": 21, "width_of_hyperbolic_range_eV": 0.0, "absorption_of_a_small_sphere_in_water_um2_per_um3": {"400 to 700 nm": 14, "700 to 1350 nm": 4.1}, "mean_interband_ε2_from_800_to_2500_nm": 42}, "structure": {"cell": {"a": 10.46, "b": 4.597, "c": 7.322, "beta": 126.15}, "sites": [["La", "4i", 0.0809, 0, 0.326], ["Ru", "4i", 0.3631, 0, 0.3435], ["In", "4i", 0.3108, 0, 0.916]], "relaxed_in": "r²SCAN", "starting_structure": "a calculated one from the Alexandria database"}, "ground_state": {"method": "r²SCAN", "program": "dft", "energy_above_hull_meV_per_atom": 71, "magnetic_order": "none"}, "notes_on_the_results": {"notes": ["The free electrons' plasma energy is 2.99 eV (3.3 along a, 2.9 perpendicular to the ab plane and 2.8 along b). The plasmon is given for light polarised in the direction in which the crystal conducts best. That polarisation's ε₁ first rises through zero at 0.48 eV, but with an ε₂ of 72 that is too damped to count as a plasmon. The lowest zero that is sharp, or has little loss, is the plasmon at 12.54 eV.", "For light polarised in the direction in which the crystal conducts best, the ε₂ of the transitions between bands is already over 1 at 0.3 eV, the lowest energy that is looked at, so no onset is given. A clear window, in which it stays under 1 just above the plasmon, is looked for only where the plasmon lies under 5 eV.", "At 633 nm, by axis, ε is −4.5 + 25i along b, −3.8 + 18i perpendicular to the ab plane and 2.5 + 26i along a. Depending on the polarisation, the reflectance runs from 56 to 60%, a contrast of 5 points by the unrounded values.", "The absorption of a small sphere of it in water has no strong, clear peak between 0.5 and 5 eV, but rises to 67 μm² per μm³ by 5 eV. The sphere's plasmon needs ε₁ near −3.5 and a small ε₂.", "From 1.56 eV to 2.53 eV, ε₁ is negative for one polarisation and positive for another, and that is the widest of several such stretches. But to count as hyperbolic it has to be larger in size than ε₂ in both, and no such range is 0.05 eV wide. Within that stretch it comes nearest at 1.84 eV, where ε is −6.9 + 21i at 47° from c and 3.8 + 26i at 11° from a."]}, "run_times": {"this_property": ["r²SCAN single point with independent-particle optics (6 atoms, 420 k-points, 116 bands, k·p interpolation between the k-points): 3.2 min on 4 vCPUs (Intel Xeon)."]}}